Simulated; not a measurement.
{"formula": "Fr2CoO3", "space_group": "Cmcm", "property": "relaxed structure and formation energy", "method": {"name": "r²SCAN+U (U = 2.3 eV on Co)", "program": "dft", "known_error": "On oxides and halides with a U in our tests, it missed measured formation enthalpies by 0.03 eV per atom and volumes by 1% on average."}, "notes": ["DFT took every step of the relaxation. No distortion of lower symmetry was looked for, except any that an order of spins or orbitals brings, so the crystal may be unstable against one.", "The values with spin–orbit coupling rest on a further run, with no atom moved and the spins started along c. All the others leave it out.", "The hull is built from a list of measured and predicted phases of these elements, in the same method. Most of those were relaxed by a learned potential and then loosely by DFT, which in a few left the potential's cell as it was.", "The energies of the metals with a U, and of O₂, F₂ and Cl₂, each have a shift that is fitted to measured formation enthalpies.", "A label such as O1 counts that element's sites, in the structure's order.", "The formation energy is relative to bcc Fr (a calculated form, as the solid has never been made), Co's fitted energy and O₂'s fitted energy.", "Nearly all the compounds of Fr from which the hull is built are copies of like elements' compounds, so a missing competing phase is likelier than usual.", "Francium has no stable isotope, so this crystal is radioactive.", "Its gap is called direct or indirect in the zone of the magnetic cell, which is twice as large as the crystal's primitive cell and folds its bands.", "In our tests on oxides, the gap in r²SCAN with a U missed measured ones by 0.5 eV on average, and was about as often too wide as too narrow.", "r²SCAN+U can choose the wrong magnetic order, or give one to a crystal that really has none."], "values": {"formation_energy_eV_per_atom": -1.313, "energy_above_hull_meV_per_atom": 17, "band_gap_eV": 1.77, "gap_is_direct": true, "least_direct_gap_eV": 1.77, "density_g_per_cm3": 6.49, "volume_Å3_per_atom": 23.6, "magnetic_order": "antiferromagnetic", "kind_of_order_is_decided_in_this_method": true, "net_moment_μB_per_formula_unit": 0.0, "formation_energy_with_spin_orbit_eV_per_atom": -1.318, "band_gap_with_spin_orbit_eV": 1.76, "dimensions_of_bonding": 3, "is_polar": false, "nearest_neighbours_Å": {"Co–O": 1.75, "Fr–O": 3.05}, "neighbours": {"Fr": "6 O at 3.05 to 3.23 Å [1 more O at 3.98 Å]", "Co": "4 O (2 at 1.75 and 2 at 1.85 Å) [CoO₄ tetrahedron, angles 108 to 116°]", "O1": "2 Co at 1.85 Å (180° apart) and 4 Fr at 3.21 Å", "O2": "1 Co at 1.75 Å and 4 Fr (1 at 3.05, 2 at 3.08 and 1 at 3.23 Å)"}, "shortest_distances_of_other_pairs_Å": {"Fr–Co": 3.64, "Co–Co": 3.7}, "lowest_mixture_of_other_formulas": [{"formula": "Fr6Co2O7", "space_group": "P2_1/c", "share_of_atoms": 0.5, "formation_energy_eV_per_atom": -1.34, "structure_is_by_analogy": true}, {"formula": "FrCoO2", "space_group": "Cmce", "share_of_atoms": 0.4, "formation_energy_eV_per_atom": -1.359, "structure_is_by_analogy": true}, {"formula": "FrO2", "space_group": "I4/mmm", "share_of_atoms": 0.1, "formation_energy_eV_per_atom": -0.99, "structure_is_by_analogy": true}], "energy_above_that_mixture_meV_per_atom": 0}, "structure": {"cell": {"a": 13.449, "b": 6.942, "c": 6.067}, "sites": [["Fr", "8g", 0.1519, 0.2824, 0.25], ["Co", "4c", 0, 0.8477, 0.25], ["O", "4a", 0, 0, 0], ["O", "8g", 0.1105, 0.7144, 0.25]], "relaxed_in": "r²SCAN+U (U = 2.3 eV on Co)", "before_relaxation": {"source": "a guess, made by putting other elements into another crystal's structure, with its cell estimated from like compounds, by learned potentials and a fit to DFT's volumes", "space_group": "Cmcm", "cell": {"a": 13.133, "b": 7.044, "c": 6.12}, "sites": [["Fr", "8g", 0.1512, 0.2847, 0.25], ["Co", "4c", 0, 0.8449, 0.25], ["O", "4a", 0, 0, 0], ["O", "8g", 0.1162, 0.7131, 0.25]]}}, "notes_on_the_results": {"notes": ["Through its 4 O, Co shares corners with 2 Co (Co–O–Co 180°). That count leaves out Fr.", "The crystal lies 17 meV per atom above another structure of this formula, one built by analogy with a form of Cs₂CoO₃, in space group Cmce. That structure has a formation energy of −1.330 eV per atom and 23.0 Å³ per atom, and is listed with 24 atoms in its primitive cell. On its own mesh of k-points, that structure's gap is 1.8 eV in r²SCAN+U (a full calculation may find another magnetic order, and a gap that differs by about 1 eV).", "The relaxed crystal is itself among the listed phases, one built by analogy.", "Occupations of the d shells' natural orbitals, out of 1 for each spin, with U = 2.3 eV on Co: Co, majority 0.99 × 3, 0.98 × 2 and minority 0.45, 0.43, 0.42, 0.40, 0.30."]}, "run_times": {"relaxation_and_ground_state": ["r²SCAN+U single point, 8 runs (12 atoms): from 36 s (96 k-points, light settings) to 6.4 min (36 k-points, spin-polarised) on 4 vCPUs (Intel Xeon), summing to 18 min.", "r²SCAN+U single point, 8 runs (spin-polarised): from 23 s (12 atoms, 144 k-points, light settings) to 82 s (24 atoms, 64 k-points) on 16 vCPUs (Intel Xeon), summing to 7.0 min.", "r²SCAN+U relaxation, 2 runs (spin-polarised, 7 steps): 2.1 min (12 atoms, 64 k-points) and 2.2 min (24 atoms, 18 k-points) on 16 vCPUs (Intel Xeon).", "r²SCAN+U single point with band energies, 4 runs (24 atoms, spin-polarised): from 37 s (12 k-points, bands at 15 k-points) to 4.5 min (64 k-points, bands at 28 k-points) on 16 vCPUs (Intel Xeon), summing to 9.4 min.", "r²SCAN+U+SOC single point with band energies (24 atoms, 12 k-points, bands at 15 k-points): 8.0 min on 16 vCPUs (Intel Xeon).", "Together these used 8.9 vCPU-hours."]}}